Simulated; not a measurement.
{"formula": "C17H13CoN2Se2", "space_group": "P-1", "property": "Bader charges", "method": {"name": "r²SCAN+rVV10, with Bader's analysis of the density", "program": "our DFT code", "known_error": "In our tests on over 100 crystals, our DFT code's and VASP's mean charges of an element differed by 0.01 e in the median, and by about 0.3 e at most, in perchlorates, where our DFT code's match a calculation with all the electrons."}, "notes": ["Sites are numbered by element in the order of the structure's list, and are given only where an element's atoms differ by 0.05 e or more.", "A Bader charge is not an oxidation state: in a salt it's usually smaller, and in an alloy it also counts how the atoms share the space.", "Our own script averages the atoms' charges, and gives any maximum of the density on a bond between two like atoms of a non-metal or metalloid to those atoms."], "caution": "The crystal's structure or ground state is in some doubt; see the notes after the results.", "values": {"mean_charges_e": {"N": -1.27, "H": 0.08, "Co": 0.65, "C": 0.05, "Se": -0.03}, "charges_of_unlike_sites_e": {"H1": 0.06, "H2": 0.11, "H3": 0.06, "H4": 0.05, "H5": 0.1, "H6": 0.06, "H7": 0.07, "H8": 0.14, "H9": 0.08, "H10": 0.08, "H11": 0.09, "H12": 0.08, "H13": 0.07, "C1": 0.56, "C2": -0.05, "C3": -0.13, "C4": -0.04, "C5": -0.05, "C6": -0.23, "C7": -0.03, "C8": -0.13, "C9": -0.05, "C10": -0.11, "C11": 0.57, "C12": 0.59, "C13": 0.55, "C14": -0.21, "C15": -0.04, "C16": -0.13, "C17": -0.14, "Se1": -0.11, "Se2": 0.04}, "mean_basin_volumes_Å3": {"N": 16.0, "H": 6.3, "Co": 10.5, "C": 10.5, "Se": 29.0}}, "structure": {"cell": {"a": 8.075, "b": 9.096, "c": 10.771, "alpha": 85.94, "beta": 68.96, "gamma": 87.48}, "sites": [["N", "2i", 0.0905, 0.3083, 0.1653], ["N", "2i", 0.3305, 0.6039, 0.9313], ["H", "2i", 0.0079, 0.9554, 0.5856], ["H", "2i", 0.0773, 0.4176, 0.6528], ["H", "2i", 0.1043, 0.9641, 0.0886], ["H", "2i", 0.1493, 0.9208, 0.8534], ["H", "2i", 0.2106, 0.182, 0.5071], ["H", "2i", 0.2102, 0.7693, 0.2216], ["H", "2i", 0.3113, 0.9803, 0.3013], ["H", "2i", 0.2097, 0.4085, 0.8499], ["H", "2i", 0.3302, 0.3381, 0.0138], ["H", "2i", 0.3614, 0.5457, 0.1104], ["H", "2i", 0.4209, 0.0267, 0.6149], ["H", "2i", 0.4214, 0.1687, 0.8278], ["H", "2i", 0.4844, 0.1281, 0.0909], ["Co", "2i", 0.4374, 0.3408, 0.5924], ["C", "2i", 0.0027, 0.7727, 0.7243], ["C", "2i", 0.0734, 0.1081, 0.3265], ["C", "2i", 0.1655, 0.3334, 0.6713], ["C", "2i", 0.1648, 0.8621, 0.0455], ["C", "2i", 0.251, 0.072, 0.2617], ["C", "2i", 0.1897, 0.7271, 0.6564], ["C", "2i", 0.1881, 0.8378, 0.9153], ["C", "2i", 0.2339, 0.2071, 0.5959], ["C", "2i", 0.2258, 0.7555, 0.119], ["C", "2i", 0.2341, 0.3275, 0.7764], ["C", "2i", 0.2595, 0.27, 0.1027], ["C", "2i", 0.2689, 0.7055, 0.861], ["C", "2i", 0.3083, 0.6296, 0.057], ["C", "2i", 0.2992, 0.6805, 0.722], ["C", "2i", 0.3463, 0.1533, 0.1462], ["C", "2i", 0.3468, 0.1262, 0.6517], ["C", "2i", 0.3472, 0.2013, 0.7641], ["Se", "2i", 0.2599, 0.72, 0.4697], ["Se", "2i", 0.4819, 0.4231, 0.3729]], "relaxed_in": "r²SCAN+rVV10", "starting_structure": "a measured one from the Crystallography Open Database"}, "ground_state": {"method": "r²SCAN+rVV10", "program": "our DFT code", "energy_above_hull_meV_per_atom": 248, "magnetic_order": "none"}, "notes_on_the_results": {"notes": ["The remaining notes are on the crystal's structure and ground state.", "The crystal's relaxation moved far from the starting structure.", "Its volume ends 5% smaller than in the measured structure from which it began. The calculation leaves out thermal and zero-point expansion.", "In our tests on crystals of molecules, so narrow a gap in r²SCAN+rVV10 was typically 40 to 50% narrower than HSE06's."]}, "run_times": {"this_property": ["Our DFT code, r²SCAN+rVV10 single point with Bader charges (70 atoms, 48 k-points): 50 s on 16 vCPUs (AMD EPYC)."]}}